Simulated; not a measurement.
{"formula": "TlFeF6", "space_group": "P-31c", "property": "orbital make-up of the electronic states", "method": {"name": "r²SCAN+U (U = 2.5 eV on Fe), with Löwdin's projections of the states", "program": "our DFT code", "known_error": "In our tests on eleven compounds of Cr to Ni, VASP's U, which acts on other orbitals than our DFT code's, gave the d states 1 to 9 points more of the valence edge, in one made the lowest empty state another band's, and moved the d states' centre up by up to 0.4 eV and the anion's p down by up to 0.6 in the five where those were compared, while another choice of orbitals often changes a share by 10 to 60% of itself."}, "notes": ["Our DFT code projects the states on free atoms' orbitals, made orthogonal by Löwdin's method, and our own script averages over energy, so counts and shares are approximate.", "A shell's centre is the mean energy of the middle 80% of its filled states, over all its element's atoms, and its marks are the means around their 10% and 90% points. Its count includes its share of the bonds, so a formally empty shell has one too.", "What a shell has below the lowest energy that is counted, as in the 2s bands of N, O and F, is left out, so its count can be short.", "Energies are from the valence-band top, and states are counted down to −12 eV, or −17 for Tl 6s. A shell may have gaps between its marks, so its centre is a mean and needn't be a level. Weight in a distant band can pull a mark far out, and the centre too.", "The U lowers the filled states of the shell that it acts on and raises the empty ones, so these figures depend on its size.", "The shares of the highest filled and the lowest empty state are means over any states that are degenerate with them. Those within 0.3 eV can differ, since a flatter band nearby can outweigh that state.", "The rest of the states lies in shells that aren't named, such as most elements' outer s, or in no orbital, as between the atoms. Most metals' empty p shells aren't projected on, so their neighbours' counts and shares take in part of that weight.", "These states are calculated without spin–orbit coupling, which would split Tl 6p.", "The remaining notes are on the crystal's structure and ground state.", "In our tests on five chlorides and bromides, the gap in r²SCAN with a U was up to 1.5 eV too narrow. We have tested no fluoride, whose gap may be several eV too narrow.", "r²SCAN+U can choose the wrong magnetic order, or give one to a crystal that really has none."], "structure": {"cell": {"a": 5.115, "c": 9.698}, "sites": [["Tl", "2b", 0, 0, 0], ["Fe", "2c", "1/3", "2/3", 0.25], ["F", "12i", 0.0304, 0.3564, 0.1326]], "relaxed_in": "r²SCAN+U (U = 2.5 eV on Fe)", "starting_structure": "a calculated one from the Alexandria database"}, "values": {"filled_shells": {"Tl 6s": {"electrons_per_atom": 0.6, "centre_eV": -5.27, "lower_mark_eV": -6.4, "upper_mark_eV": -3.0}, "Tl 6p": {"electrons_per_atom": 0.5, "centre_eV": -3.06, "lower_mark_eV": -4.7, "upper_mark_eV": -1.8}, "Fe 3d": {"electrons_per_atom": 5.5, "centre_eV": -5.11, "lower_mark_eV": -6.4, "upper_mark_eV": -1.3}, "F 2p": {"electrons_per_atom": 5.6, "centre_eV": -2.11, "lower_mark_eV": -4.6, "upper_mark_eV": -1.0}}, "shares_within_0.3_eV_of_the_valence_band_top_percent": {"F 2p": 73, "Fe 3d": 21, "Tl 6s": 1, "the rest": 5}, "shares_within_0.3_eV_of_the_conduction_band_bottom_percent": {"Fe 3d": 46, "Tl 6s": 31, "F 2p": 14, "Tl 6p": 1, "the rest": 8}, "shares_of_the_highest_filled_state_percent": {"F 2p": 73, "Fe 3d": 21, "the rest": 5}, "shares_of_the_lowest_empty_state_percent": {"Tl 6s": 52, "F 2p": 19, "Fe 3d": 5, "the rest": 24}}, "ground_state": {"method": "r²SCAN+U", "program": "our DFT code", "energy_above_hull_meV_per_atom": 29, "magnetic_order": "antiferromagnetic"}, "run_times": {"this_property": ["Our DFT code, r²SCAN+U single point with density of states (32 atoms, 45 k-points, 462-point k-mesh for the density of states, spin-polarised): 2.3 min on 16 vCPUs (Intel Xeon)."]}}